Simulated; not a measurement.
{"formula": "Zr2PdPtCu2In2", "space_group": "P-4m2", "property": "orbital make-up of the electronic states", "method": {"name": "r²SCAN, with Löwdin's projections of the states", "program": "our DFT code", "known_error": "In our tests on 61 crystals, our DFT code and VASP agreed within 0.05 eV on a centre and 1 point on a share nine times in ten, but another choice of orbitals often changes a share by 10 to 60% of itself, and typically moves a centre by 0.1 eV, or by 0.3 for an early metal's d and 0.7 for a metal's p."}, "notes": ["Our DFT code projects the states on free atoms' orbitals, made orthogonal by Löwdin's method, and our own script averages over energy, so counts and shares are approximate.", "A shell's centre is the mean energy of the middle 80% of its filled states, over all its element's atoms, and its marks are the means around their 10% and 90% points. Its count includes its share of the bonds, so a formally empty shell has one too.", "Energies are from the Fermi level, and states are counted down to −12 eV, or −17 for Zr 4d, In 5s and In 5p. A shell may have gaps between its marks, so its centre is a mean and needn't be a level. Weight in a distant band can pull a mark far out, and the centre too.", "Densities of states are of both spins, and are converged to about 5%, except beside narrow peaks and in dips. Those at the Fermi level are averaged over about 0.1 eV, so beside a steep edge they take in its tail.", "The rest of the states lies in shells that aren't named, such as most elements' outer s, or in no orbital, as between the atoms. Most metals' empty p shells aren't projected on, so their neighbours' counts and shares take in part of that weight.", "These states are calculated without spin–orbit coupling, which would split In 5p and Pt 5d."], "values": {"filled_shells": {"Zr 4d": {"electrons_per_atom": 3.1, "centre_eV": -2.5, "lower_mark_eV": -5.6, "upper_mark_eV": -0.3}, "Pd 4d": {"electrons_per_atom": 9.2, "centre_eV": -3.56, "lower_mark_eV": -4.7, "upper_mark_eV": -2.2}, "Pt 5d": {"electrons_per_atom": 8.9, "centre_eV": -3.73, "lower_mark_eV": -5.0, "upper_mark_eV": -2.0}, "Cu 3d": {"electrons_per_atom": 9.7, "centre_eV": -3.12, "lower_mark_eV": -4.0, "upper_mark_eV": -2.3}, "In 5s": {"electrons_per_atom": 1.1, "centre_eV": -6.53, "lower_mark_eV": -8.3, "upper_mark_eV": -2.1}, "In 5p": {"electrons_per_atom": 2.6, "centre_eV": -3.13, "lower_mark_eV": -5.8, "upper_mark_eV": -0.6}}, "states_at_the_fermi_level_per_eV_per_atom": 0.37, "mean_states_per_eV_per_atom_in_ranges_from_the_fermi_level": {"−1.5 to 0 eV": 0.58, "−0.3 to 0 eV": 0.54, "0 to 0.3 eV": 0.24, "0 to 1.5 eV": 0.29}, "shares_at_the_fermi_level_percent": {"Zr 4d": 52, "In 5p": 17, "Cu 3d": 10, "Pt 5d": 7, "Pd 4d": 4, "In 5s": 1, "the rest": 8}, "states_at_the_fermi_level_per_eV_per_atom_of_its_element": {"Zr 4d": 0.78, "Pd 4d": 0.13, "Pt 5d": 0.22, "Cu 3d": 0.14, "In 5s": 0.013, "In 5p": 0.26}}, "structure": {"cell": {"a": 4.597, "c": 6.505}, "sites": [["Zr", "2g", 0, 0.5, 0.2541], ["Pd", "1a", 0, 0, 0], ["Pt", "1c", 0.5, 0.5, 0.5], ["Cu", "1b", 0.5, 0.5, 0], ["Cu", "1d", 0, 0, 0.5], ["In", "2g", 0, 0.5, 0.7551]], "relaxed_in": "r²SCAN", "starting_structure": "a calculated one from the Open Quantum Materials Database"}, "ground_state": {"method": "r²SCAN", "program": "our DFT code", "energy_above_hull_meV_per_atom": 28, "magnetic_order": "none"}, "notes_on_the_results": {"notes": ["Within 1.5 eV of the Fermi level the density of states, per eV and atom and averaged over about 0.1 eV, is highest (0.62) at −1.10 eV. It stays above half of that from −1.78 to +0.08 eV, which reaches beyond those 1.5 eV. Within 1.5 eV of the Fermi level it is lowest (0.16) at +0.30 eV."]}, "run_times": {"this_property": ["Our DFT code, r²SCAN single point with density of states (8 atoms, 384 k-points, 1,960-point k-mesh for the density of states): 1.8 min on 4 vCPUs (Intel Xeon)."]}}